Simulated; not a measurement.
{"formula": "PdSe2", "space_group": "Pbca", "property": "optical response and colour of a metal", "method": {"name": "r²SCAN+rVV10", "program": "dft", "known_error": "In our tests on 21 metals, its reflectance near 633 nm missed the measured one by 4 percentage points in the median, but by 19 to 28 in copper, TiN and AuAl₂, and in an earlier test by 38 in VN."}, "notes": ["The spectrum is that of independent particles, without local fields or spin–orbit coupling. The free electrons' damping isn't calculated, but taken as 0.1 eV. The transitions between bands are smeared by 0.1 eV, and their lifetimes, which would smooth peaks and dips, are left out.", "A reflectance is a flat surface's at normal incidence, and the colour is that of its mirror reflection in daylight. They and ε are means over polarisations. The film is free-standing and has that mean ε, and the sunlight is AM1.5G. The sphere is far smaller than the wavelength, and a value for a range is a mean over photon energy.", "Local fields would change ε most for light polarised perpendicular to its layers.", "The remaining notes are on the crystal's structure and ground state.", "A real form can lie above another if it is made at high pressure or temperature. DFT can also misrank two forms, as r²SCAN puts rutile above anatase, and hcp Co above bcc."], "caution": "Some of these results are doubtful; see the notes after them.", "values": {"unscreened_plasma_energy_of_free_electrons_eV": null, "polarisation_of_plasmon_and_onset": "none, as they are those of the mean ε", "lowest_plasmon_eV": null, "interband_onset_eV": 0.77, "reflectance_percent": {"450 nm": 40, "550 nm": 40, "633 nm": 47, "650 nm": 48}, "permittivity_at_633_nm": {"ε1": 8.3, "ε2": 18}, "interband_ε2": {"0.5 eV": 0.01, "0.75 eV": 0.82, "1 eV": 3.2, "1.25 eV": 6.5, "1.5 eV": 12, "2 eV": 17, "3 eV": 12, "5 eV": 6.1}, "colour_CIELAB": {"L*": 71, "a*": 3, "b*": 2, "C*": 4}, "sunlight_absorbed_by_an_opaque_piece_percent": 57, "daylight_through_a_10_nm_film_percent": 30, "width_of_hyperbolic_range_eV": 0.0, "absorption_of_a_small_sphere_in_water_um2_per_um3": {"400 to 700 nm": 13, "700 to 1350 nm": 1.9}, "mean_interband_ε2_from_800_to_2500_nm": 4.4}, "structure": {"cell": {"a": 5.772, "b": 5.898, "c": 7.707}, "sites": [["Pd", "4a", 0, 0, 0], ["Se", "8c", 0.1116, 0.1186, 0.4063]], "relaxed_in": "r²SCAN+rVV10", "starting_structure": "a measured one from the Crystallography Open Database"}, "measured": ["The measured band gap is about 0.5 eV, an indirect gap, at an unstated temperature, by optical absorption, on exfoliated flakes, taken here to be of the form with space group Pbca (Zhang et al., Applied Physics Letters, 2019).", "A measured gap includes the effects of vibrations and of spin–orbit coupling, which usually narrow it, and an optical one is lower again by the exciton's binding. Where the gap is indirect, a value that isn't said to be direct or indirect may be the lowest direct gap."], "ground_state": {"method": "r²SCAN+rVV10", "program": "dft", "energy_above_hull_meV_per_atom": 9, "magnetic_order": "none"}, "notes_on_the_results": {"notes": ["A gap has been measured in this crystal, though the bands that are used here have none. So it may really be no metal, and the results hold only for the calculated state.", "In this method it is a semimetal, whose few free carriers depend on how the Fermi level is smeared. Their plasma energy comes out about 0.4 eV (0.3 along a, 0.4 along b and 0.4 along c), which is too rough to count as a value, and the plasmon gets none either.", "Up to 8 eV, the mean ε₂ of the transitions between bands has local peaks of 21 at 1.8 eV and 6.7 at 7.0 eV. It first reaches 1 at 0.77 eV.", "At 633 nm, depending on the polarisation, it reflects 51% along a, 47% along b and 44% along c, a contrast of 7 points.", "The absorption of a small sphere of it in water has no strong, clear peak between 0.5 and 5 eV, but rises to 62 μm² per μm³ by 5 eV. The sphere's plasmon needs ε₁ near −3.5 and a small ε₂.", "From 3.43 eV to 5.68 eV, ε₁ is negative for one polarisation and positive for another, and that is the widest of several such stretches. But to count as hyperbolic it has to be larger in size than ε₂ in both, and no such range is 0.05 eV wide. Within that stretch it comes nearest at 3.88 eV, where ε is −2.5 + 9.7i along a, −5.1 + 9.6i along b and 4.5 + 2.1i along c.", "The remaining notes are on the crystal's structure and ground state.", "The crystal lies 9 meV per atom above another structure of this formula, one built by analogy with a form of PtSe₂, in space group P-3m1.", "The ground state's bands, in r²SCAN+rVV10, touch or overlap only slightly, and that functional can close a real gap."]}, "run_times": {"this_property": ["r²SCAN+rVV10 single point with independent-particle optics (12 atoms, 240 k-points, 95 empty bands): 33 min on 16 vCPUs (Intel Xeon)."]}}